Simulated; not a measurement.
{"formula": "MnRuRhZn", "space_group": "F-43m", "property": "magnetic ground state among collinear orders", "method": {"name": "r²SCAN", "program": "dft", "known_error": "On metals of V to Ni other than oxides and halides in our tests, it told rightly whether a magnet has a net moment or is an antiferromagnet in 82 of 96, made strong magnets' net moments 14% too large on average, and gave moments to 13 of 22 that have no magnetic order. Its competing phases and elements may have used any of our builds. Put on one zero, their energies agreed within 0.13 meV per atom in nine of ten, but about one magnetic run in fifty ended in another state."}, "notes": ["The moments are spins alone, and a site's is that within a sphere whose radius is about 0.4 of its atom's shortest bond.", "Plain r²SCAN's moments in the antiferromagnetic metals that we tested were about right where the measured ones are large, but 1 to 2 μB too high where those are about 2 μB or less. Plain r²SCAN also gives moments, small or large, to many metals that have no magnetic order."], "caution": "Some of these results are doubtful; see the notes after them.", "values": {"magnetic_order": "antiferromagnetic", "kind_of_order_is_decided_in_this_method": true, "net_moment_μB_per_formula_unit": 0.0, "site_moments_μB": {"Mn": [3.27, -3.27], "Ru": [0.13, -0.13], "Rh": [0.09, -0.09]}, "list_of_orders": [{"order": "the ground state's order (spins opposed in half of the Mn–Mn pairs at 4.22 Å and all at 5.97 Å)", "energy_meV_per_magnetic_atom": -67}, {"order": "spins opposed in 2/3 of the Mn–Mn pairs at 4.22 Å and 1/3 at 5.97 Å", "energy_meV_per_magnetic_atom": -26}, {"order": "spins opposed in 2/3 of the Mn–Mn pairs at 4.22 Å and none at 5.97 Å", "energy_meV_per_magnetic_atom": -1.9}, {"order": "parallel spins on Mn with Ru opposed", "energy_meV_per_magnetic_atom": 0}]}, "structure": {"cell": {"a": 5.964}, "sites": [["Mn", "4a", 0, 0, 0], ["Ru", "4c", 0.25, 0.25, 0.25], ["Rh", "4d", 0.75, 0.75, 0.75], ["Zn", "4b", 0.5, 0.5, 0.5]], "relaxed_in": "r²SCAN", "starting_structure": "a calculated one from the Alexandria database"}, "ground_state": {"method": "r²SCAN", "program": "dft", "energy_above_hull_meV_per_atom": 63}, "notes_on_the_results": {"notes": ["By their coarse meshes of k-points, the list's energies can be several meV off.", "Spins are opposed in half of the Mn–Mn pairs at 4.22 Å and in all at 5.96 Å. The spins form alternating (111) layers, 3.4 Å apart.", "This is the lowest state found from five collinear starts. The list's distances and energies, per Mn, are from rougher runs with fewer k-points, on the structure relaxed from parallel spins. With the two compared states relaxed and with the full k-points, this state lies 65 meV per Mn below the state whose large Mn spins are parallel."]}}